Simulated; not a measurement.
{"formula": "Mg3In3Sn", "space_group": "P6_3/m", "property": "orbital make-up of the electronic states", "method": {"name": "r²SCAN, with Löwdin's projections of the states", "program": "our DFT code", "known_error": "In our tests on 61 crystals, our DFT code and VASP agreed within 0.05 eV on a centre and 1 point on a share nine times in ten, but another choice of orbitals often changes a share by 10 to 60% of itself, and typically moves a centre by 0.1 eV, or by 0.3 for an early metal's d and 0.7 for a metal's p."}, "notes": ["Our DFT code projects the states on free atoms' orbitals, made orthogonal by Löwdin's method, and our own script averages over energy, so counts and shares are approximate.", "A shell's centre is the mean energy of the middle 80% of its filled states, over all its element's atoms, and its marks are the means around their 10% and 90% points. Its count includes its share of the bonds, so a formally empty shell has one too.", "Energies are from the Fermi level, and states are counted down to −17 eV. A shell may have gaps between its marks, so its centre is a mean and needn't be a level. Weight in a distant band can pull a mark far out, and the centre too.", "Densities of states are of both spins, and are converged to about 5%, except beside narrow peaks and in dips. Those at the Fermi level are averaged over about 0.1 eV, so beside a steep edge they take in its tail.", "The rest of the states lies in shells that aren't named, such as most elements' outer s, or in no orbital, as between the atoms. Most metals' empty p shells aren't projected on, so their neighbours' counts and shares take in part of that weight.", "These states are calculated without spin–orbit coupling, which would split In 5p and Sn 5p."], "structure": {"cell": {"a": 8.414, "c": 5.53}, "sites": [["Mg", "6h", 0.0478, 0.24, 0.25], ["In", "6h", 0.4632, 0.3651, 0.25], ["Sn", "2c", "1/3", "2/3", 0.25]], "relaxed_in": "r²SCAN", "starting_structure": "a calculated one from the Alexandria database"}, "values": {"filled_shells": {"In 5s": {"electrons_per_atom": 1.5, "centre_eV": -4.92, "lower_mark_eV": -8.5, "upper_mark_eV": -1.1}, "In 5p": {"electrons_per_atom": 2.3, "centre_eV": -3.25, "lower_mark_eV": -7.7, "upper_mark_eV": -0.6}, "Sn 5s": {"electrons_per_atom": 1.6, "centre_eV": -6.59, "lower_mark_eV": -9.6, "upper_mark_eV": -1.5}, "Sn 5p": {"electrons_per_atom": 2.6, "centre_eV": -3.28, "lower_mark_eV": -7.1, "upper_mark_eV": -0.6}}, "states_at_the_fermi_level_per_eV_per_atom": 0.45, "mean_states_per_eV_per_atom_in_ranges_from_the_fermi_level": {"−1.5 to 0 eV": 0.39, "−0.3 to 0 eV": 0.41, "0 to 0.3 eV": 0.43, "0 to 1.5 eV": 0.47}, "shares_at_the_fermi_level_percent": {"In 5p": 41, "Sn 5p": 15, "In 5s": 13, "Sn 5s": 3, "the rest": 27}, "states_at_the_fermi_level_per_eV_per_atom_of_its_element": {"In 5s": 0.14, "In 5p": 0.43, "Sn 5s": 0.1, "Sn 5p": 0.47}}, "ground_state": {"method": "r²SCAN", "program": "our DFT code", "energy_above_hull_meV_per_atom": 142, "magnetic_order": "none"}, "notes_on_the_results": {"notes": ["Within 1.5 eV of the Fermi level the density of states, per eV and atom and averaged over about 0.1 eV, is highest (0.55) at +1.00 eV. Within 1.5 eV of the Fermi level it is lowest (0.32) at −1.35 eV."]}, "run_times": {"this_property": ["Our DFT code, r²SCAN single point with density of states (14 atoms, 175 k-points, 972-point k-mesh for the density of states): 38 s on 16 vCPUs (Intel Xeon)."]}}